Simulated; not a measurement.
{"formula": "Hg5In4Cl4", "space_group": "C2/m", "property": "Bader charges", "method": {"name": "r²SCAN+rVV10, with Bader's analysis of the density", "program": "our DFT code", "known_error": "In our tests on over 100 crystals, our DFT code's and VASP's mean charges of an element differed by 0.01 e in the median, and by about 0.3 e at most, in perchlorates, where our DFT code's match a calculation with all the electrons."}, "notes": ["Sites are numbered by element in the order of the structure's list, and are given only where an element's atoms differ by 0.05 e or more.", "A Bader charge is not an oxidation state: in a salt it's usually smaller, and in an alloy it also counts how the atoms share the space.", "Our own script averages the atoms' charges, and gives any maximum of the density on a bond between two like atoms of a non-metal or metalloid to those atoms.", "Electrons between the atoms, as in an electride, count as an atom's unless the density has a maximum there.", "The values leave out spin–orbit coupling."], "values": {"mean_charges_e": {"Hg": -0.13, "In": 0.84, "Cl": -0.68}, "charges_of_unlike_sites_e": {"Hg1": -0.02, "Hg2": -0.08, "Hg3": -0.23, "In1": 0.9, "In2": 0.78}, "mean_basin_volumes_Å3": {"Hg": 29.4, "In": 22.9, "Cl": 29.6}}, "structure": {"cell": {"a": 15.611, "b": 3.875, "c": 13.095, "beta": 115.7}, "sites": [["Hg", "2a", 0, 0, 0], ["Hg", "4i", 0.3448, 0, 0.0376], ["Hg", "4i", 0.3699, 0, 0.8212], ["In", "4i", 0.1263, 0, 0.3538], ["In", "4i", 0.305, 0, 0.2403], ["Cl", "4i", 0.0555, 0, 0.6707], ["Cl", "4i", 0.3435, 0, 0.4846]], "relaxed_in": "r²SCAN+rVV10", "starting_structure": "a calculated one from the Alexandria database"}, "ground_state": {"method": "r²SCAN+rVV10", "program": "our DFT code", "energy_above_hull_meV_per_atom": 61, "magnetic_order": "none"}, "run_times": {"this_property": ["Our DFT code, r²SCAN+rVV10 single point with Bader charges (13 atoms, 300 k-points): 34 s on 16 vCPUs (Intel Xeon)."]}}